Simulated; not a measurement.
{"formula": "Ba2Sn", "space_group": "Fm-3m", "property": "relaxed structure and formation energy", "method": {"name": "r²SCAN", "program": "dft", "known_error": "On alloys and other crystals with few anions or none in our tests, it missed measured formation enthalpies by 0.05 eV per atom and volumes by 1.5% on average. Its competing phases and elements may have used any of our builds. Put on one zero, their energies agreed within 0.13 meV per atom in nine of ten, but about one magnetic run in fifty ended in another state."}, "notes": ["A learned potential took the relaxation's first steps, and DFT finished it. No distortion of lower symmetry was looked for, except any that an order of spins or orbitals brings, so the crystal may be unstable against one.", "The values with spin–orbit coupling rest on a further run, with no atom moved. All the others leave it out.", "The hull is built from a list of measured and predicted phases of these elements, in the same method. Most of those were relaxed by a learned potential and then loosely by DFT, which in a few left the potential's cell as it was.", "The formation energy is relative to bcc Ba and grey Sn."], "caution": "Some of these results are doubtful; see the notes after them.", "structure": {"cell": {"a": 8.425}, "sites": [["Ba", "8c", 0.25, 0.25, 0.25], ["Sn", "4a", 0, 0, 0]], "relaxed_in": "r²SCAN", "before_relaxation": {"source": "a calculated one from the Alexandria database", "space_group": "Fm-3m", "cell": {"a": 8.456}, "sites": [["Ba", "8c", 0.25, 0.25, 0.25], ["Sn", "4a", 0, 0, 0]]}}, "values": {"formation_energy_eV_per_atom": -0.725, "energy_above_hull_meV_per_atom": 44, "cohesive_energy_eV_per_atom": 3.17, "band_gap_eV": 0.33, "gap_is_direct": true, "least_direct_gap_eV": 0.33, "density_g_per_cm3": 4.37, "volume_Å3_per_atom": 49.84, "magnetic_order": "none", "formation_energy_with_spin_orbit_eV_per_atom": -0.727, "band_gap_with_spin_orbit_eV": 0.3, "least_direct_gap_with_spin_orbit_eV": 0.3, "dimensions_of_bonding": 3, "is_polar": false, "nearest_neighbours_Å": {"Ba–Sn": 3.65}, "neighbours": {"Ba": "4 Sn at 3.65 Å and 6 Ba at 4.21 Å", "Sn": "8 Ba at 3.65 Å [cube]"}, "lowest_mixture_of_other_formulas": [{"formula": "Ba9Sn5", "space_group": "R3", "share_of_atoms": 0.667, "formation_energy_eV_per_atom": -0.755, "structure_is_by_analogy": true}, {"formula": "Ba5Sn2", "space_group": "C2/c", "share_of_atoms": 0.333, "formation_energy_eV_per_atom": -0.606, "structure_is_from": "Alexandria"}], "energy_above_that_mixture_meV_per_atom": -19}, "notes_on_the_results": {"notes": ["With a gap as narrow as this crystal's, r²SCAN can put the wrong valley lowest, as it does in Ge.", "The crystal lies 44 meV per atom above another structure of this formula, one from the Materials Project in space group Pnma. That structure has a formation energy of −0.769 eV per atom and 44.3 Å³ per atom, and is listed with 12 atoms in its primitive cell. On its own mesh of k-points, that structure's gap is 0.2 eV in r²SCAN (a full calculation, which looks between those k-points, may find it up to 1 eV narrower, or closed). The Materials Project or the COD lists a sample in that space group.", "The relaxed crystal is itself among the listed phases, one built by analogy with a form of Ca₂Sn.", "No moments survive from a start with parallel spins.", "The band gap is direct, at X.", "Spin–orbit coupling changes the gap by at most a third, and on average narrows the direct gaps by under a third of the least one, so the bands are taken not to be inverted by it.", "In r²SCAN, a gap as narrow as this crystal's is often half the real one, or less."]}, "run_times": {"relaxation_and_ground_state": ["The learned potential PET-MAD, first guess at the structure, which DFT may not use (3 atoms): 15 s on 4 vCPUs (AMD EPYC).", "r²SCAN single point, 2 runs (3 atoms): 5 s (5×5×5 k-mesh) and 7 s (4×4×4 k-mesh, spin-polarised) on 4 vCPUs (AMD EPYC).", "r²SCAN relaxation, 2 runs (3 atoms): 6 s (5×5×5 k-mesh, 3 steps) and 7 s (7×7×7 k-mesh, 2 steps) on 4 vCPUs (AMD EPYC).", "r²SCAN single point with band energies, 3 runs (3 atoms, 6×6×6 k-mesh): from 5 s (bands at 12 k-points) to 8 s (bands at 48 k-points) on 4 vCPUs (AMD EPYC), summing to 19 s.", "r²SCAN+SOC single point with band energies (3 atoms, 5×5×5 k-mesh, bands at 6 k-points): 7 s on 4 vCPUs (AMD EPYC).", "r²SCAN+SOC single point with band energies (3 atoms, 5×5×5 k-mesh, with a search for the band edges over many further k-points): 7 s on 16 vCPUs (AMD EPYC).", "Together these used 6.3 vCPU-minutes."]}}